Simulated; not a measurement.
{"formula": "Mo3B2", "space_group": "Immm", "property": "relaxed structure and formation energy", "method": {"name": "r²SCAN", "program": "dft", "known_error": "On alloys and other crystals with few anions or none in our tests, it missed measured formation enthalpies by 0.05 eV per atom and volumes by 1.5% on average. Its competing phases and elements may have used any of our builds. Put on one zero, their energies agreed within 0.13 meV per atom in nine of ten, but about one magnetic run in fifty ended in another state."}, "notes": ["A learned potential took the relaxation's first steps, and DFT finished it. No distortion of lower symmetry was looked for, except any that an order of spins or orbitals brings, so the crystal may be unstable against one.", "The hull is built from a list of measured and predicted phases of these elements, in the same method. Most of those were relaxed by a learned potential and then loosely by DFT, which in a few left the potential's cell as it was.", "In our tests the cohesive energies of 22 transition metals missed by 0.4 eV per atom on average, and a compound carries its elements' errors in proportion.", "The states at the Fermi level are averaged over about 0.1 eV.", "A label such as Mo1 counts that element's sites, in the structure's order.", "The formation energy is relative to bcc Mo and α-rhombohedral B."], "caution": "Some of these results are doubtful; see the notes after them.", "values": {"formation_energy_eV_per_atom": -0.311, "energy_above_hull_meV_per_atom": 109, "cohesive_energy_eV_per_atom": 6.17, "band_gap_eV": 0.0, "states_at_fermi_level_per_eV_per_atom": 0.48, "unenhanced_sommerfeld_coefficient_mJ_per_K2_per_mol_of_atoms": 1.14, "density_g_per_cm3": 8.88, "volume_Å3_per_atom": 11.57, "magnetic_order": "none", "dimensions_of_bonding": 3, "is_polar": false, "nearest_neighbours_Å": {"B–B": 1.75, "Mo–B": 2.23}, "neighbours": {"Mo1": "4 B at 2.23 Å and 10 Mo (4 at 2.74, 4 at 2.89 and 2 at 3.13 Å)", "Mo2": "6 B (4 at 2.34 and 2 at 2.76 Å) and 11 Mo at 2.74 to 3.13 Å", "B": "1 B at 1.75 Å and 8 Mo (2 at 2.23, 4 at 2.34 and 2 at 2.76 Å)"}, "lowest_mixture_of_other_formulas": [{"formula": "MoB", "space_group": "I4_1/amd", "share_of_atoms": 0.8, "formation_energy_eV_per_atom": -0.525, "structure_is_from": "the Materials Project"}, {"formula": "Mo", "share_of_atoms": 0.2}], "energy_above_that_mixture_meV_per_atom": 109}, "measured": ["Measured on Mo3B2 (tetragonal, P4/mbm): density 9.07 g/cm³ (theoretical density from lattice).", "Measured on Mo3B2 (tetragonal, P4/mbm): density 9 g/cm³."], "structure": {"cell": {"a": 3.125, "b": 4.932, "c": 7.509}, "sites": [["Mo", "2a", 0, 0, 0], ["Mo", "4j", 0.5, 0, 0.2997], ["B", "4h", 0, 0.1773, 0.5]], "relaxed_in": "r²SCAN", "before_relaxation": {"source": "a calculated one from the Alexandria database", "space_group": "Immm", "cell": {"a": 3.124, "b": 4.951, "c": 7.61}, "sites": [["Mo", "2a", 0, 0, 0], ["Mo", "4j", 0.5, 0, 0.3014], ["B", "4h", 0, 0.1764, 0.5]]}}, "notes_on_the_results": {"notes": ["In a separate calculation of its elastic constants at 0 K, a strain lowered the structure's energy, so it came out mechanically unstable. These values are for it undistorted.", "Another structure of this formula, one from the Materials Project in space group P4/mbm, lies 87 meV per atom below the crystal. That structure has a formation energy of −0.399 eV per atom and 11.4 Å³ per atom, and is listed with 10 atoms in its primitive cell. On its own mesh of k-points, that structure's gap is zero in r²SCAN. The Materials Project or the COD lists a sample in that space group.", "No lower state came from starting with parallel spins."]}, "run_times": {"relaxation_and_ground_state": ["The learned potential PET-MAD, first guess at the structure, which DFT may not use (5 atoms): 11 s on 4 vCPUs (AMD EPYC).", "r²SCAN single point, 5 runs (5 atoms): from 6 s (192 k-points, spin-polarised) to 10 s (1,536 k-points) on 4 vCPUs (AMD EPYC), summing to 39 s.", "r²SCAN relaxation (5 atoms, 675 k-points, 6 steps): 11 s on 4 vCPUs (AMD EPYC).", "r²SCAN relaxation (5 atoms, 1,536 k-points, 4 steps): 8 s on 16 vCPUs (AMD EPYC).", "r²SCAN single point with band energies (5 atoms, 864 k-points, bands at 555 k-points): 12 s on 4 vCPUs (AMD EPYC).", "Together these used 7.0 vCPU-minutes."]}}